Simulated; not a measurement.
{"formula": "La3ZnAlS7", "space_group": "P6_3", "property": "band gap", "method": {"name": "HSE06, without phonons or spin–orbit coupling, but for the values that name the coupling", "program": "dft", "known_error": "In our tests on 150 semiconductors to which it gave 1 to 4 eV, HSE06 missed the measured gap by 0.3 eV on average, and was up to about 1 eV too narrow in ionic ones."}, "notes": ["HSE06's band edges were sought on its k-mesh, at points where the ground state's bands lie at or near their edges, and where its own levels pointed to a narrower gap. So a place that symmetry doesn't fix is usually taken from those bands, and is only rough.", "Coordinates of k are in the reciprocal axes of the conventional cell.", "The remaining notes are on the crystal's structure and ground state.", "A crystal with this formula and space group has been made, but this one began from another, predicted structure, and needn't have the same arrangement of atoms."], "structure": {"cell": {"a": 10.273, "c": 6.124}, "sites": [["La", "6c", 0.1381, 0.3753, 0], ["Zn", "2a", 0, 0, 0.0659], ["Al", "2b", "1/3", "2/3", 0.419], ["S", "2b", "1/3", "2/3", 0.7825], ["S", "6c", 0.0931, 0.2487, 0.5348], ["S", "6c", 0.1036, 0.5829, 0.2726]], "relaxed_in": "r²SCAN", "starting_structure": "a calculated one from the Alexandria database"}, "values": {"band_gap_eV": 3.32, "gap_type": "indirect", "valence_top_at": "near k = (0, 0, 0.06)", "conduction_bottom_at": "K", "least_direct_gap_eV": 3.53, "least_direct_gap_at": "near k = (0, 0, 0.19)", "band_gap_with_spin_orbit_eV": 3.27}, "ground_state": {"method": "r²SCAN", "program": "dft", "energy_above_hull_meV_per_atom": 7, "band_gap_eV": 2.73, "magnetic_order": "none"}, "notes_on_the_results": {"notes": ["The gap with spin–orbit coupling is HSE06's, less the 0.05 eV that the coupling takes from the gap in r²SCAN on this structure."]}, "run_times": {"this_property": ["HSE06 single point with band energies (24 atoms, 36 k-points, bands at 6 k-points): 44 s on 32 vCPUs (AMD EPYC).", "r²SCAN+SOC single point with band energies (24 atoms, 36 k-points, with a search for the band edges over many further k-points): 2.1 min on 16 vCPUs (AMD EPYC).", "Together these used 58 vCPU-minutes.", "Of these, the runs added for a study of the band edges with spin–orbit coupling (methods run: r²SCAN+SOC) used 34 vCPU-minutes.", "A calculation may also rest on runs that weren't added for it."]}}